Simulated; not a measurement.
{"formula": "LaIrP", "space_group": "I4_1md", "property": "Raman spectrum", "method": {"name": "harmonic modes at Γ, from force constants by perturbation theory in r²SCAN", "program": "The DFT code, with our own scripts for the modes and their symmetries", "known_error": "In our tests on 8 metals, half of 23 measured Raman lines were met within 2.1%, but three were 13 to 15% off."}, "notes": ["Only a few kinds of bond are examined in naming a mode's motion, so it may also stretch others.", "The lines' areas aren't calculated.", "The k-points can move a metal's low modes far: in our tests a denser mesh raised one by half in one metal, and made a large imaginary one real in another.", "The values leave out spin–orbit coupling.", "The remaining notes are on the crystal's structure and ground state.", "A real form can lie above another if it is made at high pressure or temperature. DFT can also misrank two forms, as r²SCAN puts rutile above anatase, and hcp Co above bcc."], "caution": "Some of these results are doubtful; see the notes after them.", "values": {"lines_allowed_by_symmetry": 10, "strongest_line_cm-1": null, "strongest_line_percent_of_area": null, "strongest_line_efficiency_1e-9_per_cm_per_sr": null, "total_efficiency_1e-9_per_cm_per_sr": null, "lines": [{"frequency_cm-1": 81, "symmetry": "E", "kinetic_energy_and_motion": "Ir 47%, La 46%"}, {"frequency_cm-1": 85, "symmetry": "B1", "kinetic_energy_and_motion": "Ir 68%, La 30%"}, {"frequency_cm-1": 98, "symmetry": "E", "kinetic_energy_and_motion": "Ir 63%, La 36%"}, {"frequency_cm-1": 103, "symmetry": "E", "kinetic_energy_and_motion": "La 70%, Ir 29%"}, {"frequency_cm-1": 107, "symmetry": "A1", "kinetic_energy_and_motion": "La 61%, Ir 38%"}, {"frequency_cm-1": 143, "symmetry": "B1", "kinetic_energy_and_motion": "La 68%, Ir 32%"}, {"frequency_cm-1": 220, "symmetry": "E", "kinetic_energy_and_motion": "P 92%"}, {"frequency_cm-1": 299, "symmetry": "A1", "kinetic_energy_and_motion": "P 90%; stretches Ir–P"}, {"frequency_cm-1": 316, "symmetry": "E", "kinetic_energy_and_motion": "P 91%; stretches Ir–P"}, {"frequency_cm-1": 332, "symmetry": "B1", "kinetic_energy_and_motion": "P 98%; stretches Ir–P"}], "optical_modes_by_where_symmetry_allows_them": {"Raman": "3B1", "Raman and infrared": "2A1 + 5E"}}, "structure": {"cell": {"a": 4.161, "c": 14.307}, "sites": [["La", "4a", 0, 0, 0], ["Ir", "4a", 0, 0, 0.4115], ["P", "4a", 0, 0, 0.5788]], "relaxed_in": "r²SCAN", "starting_structure": "a calculated one from the Materials Project"}, "ground_state": {"method": "r²SCAN", "program": "dft", "energy_above_hull_meV_per_atom": 36, "magnetic_order": "none"}, "notes_on_the_results": {"notes": ["In r²SCAN the crystal has no gap, so any laser would be in resonance.", "A separate calculation of its harmonic spectrum, by frozen waves, found no imaginary mode at its own wavevectors.", "The remaining notes are on the crystal's structure and ground state.", "The crystal lies 36 meV per atom above another structure of this formula, one from Alexandria in space group P2_13."]}, "run_times": {"this_property": ["r²SCAN DFPT Γ-point phonons with their ground state (6 atoms, 800 k-points): 3.9 min on 16 vCPUs (AMD EPYC)."]}}